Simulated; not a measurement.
{"formula": "HfNCl", "space_group": "R-3m", "property": "surface energy and band edges", "of": {"face": "(0 0 0 1)", "termination": "Cl, with Hf at 1.80 Å beneath it as cut"}, "method": {"name": "r²SCAN+rVV10 on a slab, with HSE06 for the band edges that are marked so", "program": "dft", "known_error": "In our tests on ten faces, ionisation energies were on average 0.4 eV off in HSE06 and 0.8 in r²SCAN, and up to 1.1 and 1.7 too low (MgO), and seven faces' affinities 0.3 and 0.4 eV off on average, and up to 0.9 and 1.2; the surface energy is untested."}, "notes": ["Layers, chains or molecules can stay where the learned potential left them, with forces under the limit, so the outer atoms' moves are unsure.", "The cut breaks no bond between nearest neighbours.", "The slab is bare and stoichiometric. A learned potential (PET-OMat) chose its cut and starting positions, from which r²SCAN+rVV10 relaxed it, with its middle held. A reconstruction may have been missed.", "The values leave out spin–orbit coupling.", "The remaining notes are on the crystal's structure and ground state.", "The gap in r²SCAN+rVV10 is typically 20 to 30% too narrow, by our tests."], "values": {"surface_energy_J_per_m2": 0.13, "cleavage_energy_meV_per_A2": 16.5, "ionisation_energy_eV": 6.77, "electron_affinity_eV": 4.3, "ionisation_energy_hse06_eV": 7.21, "electron_affinity_hse06_eV": 4.01, "gap_at_face_eV": 2.48, "tensile_surface_stress_averaged_over_directions_N_per_m": 0.0, "outer_atoms_move_out_from_slab_middle_A": {"Cl": 0.0}}, "structure": {"cell": {"a": 3.565, "c": 27.67}, "sites": [["Hf", "6c", 0, 0, 0.1196], ["N", "6c", 0, 0, 0.1976], ["Cl", "6c", 0, 0, 0.3878]], "relaxed_in": "r²SCAN+rVV10", "starting_structure": "a calculated one from the Materials Project", "slab": {"atoms": 18, "thickness_A": 27.7, "surface_cell": {"a": 3.57, "b": 3.57, "gamma": 120.0}}}, "ground_state": {"method": "r²SCAN+rVV10", "program": "dft", "energy_above_hull_meV_per_atom": 0, "magnetic_order": "none"}, "run_times": {"this_property": ["The learned potential PET-OMat, first guess at the structure, which DFT may not use (6 atoms): 22 s on 4 vCPUs (Intel Xeon).", "The learned potential PET-OMat, screening and relaxations of candidate slabs (at most 128 atoms, 13 faces): 3.6 min on 16 vCPUs (AMD EPYC).", "r²SCAN+rVV10 relaxation in a fixed cell (12 atoms, 25 k-points, cell with vacuum, 2 steps): 10 s on 4 vCPUs (AMD EPYC).", "r²SCAN+rVV10 relaxation in a fixed cell (18 atoms, 25 k-points, cell with vacuum, 2 steps): 11 s on 16 vCPUs (AMD EPYC).", "r²SCAN+rVV10 single point, 4 runs: from 6 s (12 atoms, 16 k-points, cell with vacuum) to 19 s (18 atoms, 36 k-points, cell with vacuum) on 4 vCPUs, summing to 42 s.", "r²SCAN+rVV10 single point with band energies (18 atoms, 36 k-points, bands at 19 k-points, cell with vacuum): 11 s on 16 vCPUs (AMD EPYC).", "r²SCAN+rVV10 single point with band energies (6 atoms, 100 k-points, bands at 1 k-point): 5 s on 4 vCPUs (AMD EPYC).", "HSE06 single point with band energies (6 atoms, 100 k-points, bands at 1 k-point): 15 s on 16 vCPUs (AMD EPYC).", "HSE06 single point (12 atoms, 16 k-points, cell with vacuum): 15 s on 16 vCPUs (AMD EPYC).", "Together these used 77 vCPU-minutes."]}}